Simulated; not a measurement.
{"formula": "Nb3Si2", "space_group": "P4/mbm", "property": "Raman spectrum", "method": {"name": "harmonic modes at Γ, from force constants by perturbation theory in r²SCAN", "program": "The DFT code, with our own scripts for the modes and their symmetries", "known_error": "In our tests on 8 metals, half of 23 measured Raman lines were met within 2.1%, but three were 13 to 15% off."}, "notes": ["Only a few kinds of bond are examined in naming a mode's motion, so it may also stretch others.", "The lines' areas aren't calculated.", "The k-points can move a metal's low modes far: in our tests a denser mesh raised one by half in one metal, and made a large imaginary one real in another."], "caution": "Some of these results are doubtful; see the notes after them.", "values": {"lines_allowed_by_symmetry": 8, "strongest_line_cm-1": null, "strongest_line_percent_of_area": null, "strongest_line_efficiency_1e-9_per_cm_per_sr": null, "total_efficiency_1e-9_per_cm_per_sr": null, "lines": [{"frequency_cm-1": 96, "symmetry": "B1g", "kinetic_energy_and_motion": "Nb 96%"}, {"frequency_cm-1": 172, "symmetry": "Eg", "kinetic_energy_and_motion": "Nb 89%"}, {"frequency_cm-1": 177, "symmetry": "A1g", "kinetic_energy_and_motion": "Nb 93%"}, {"frequency_cm-1": 187, "symmetry": "B2g", "kinetic_energy_and_motion": "Nb 99%"}, {"frequency_cm-1": 332, "symmetry": "Eg", "kinetic_energy_and_motion": "Si 89%"}, {"frequency_cm-1": 364, "symmetry": "B1g", "kinetic_energy_and_motion": "Si 96%"}, {"frequency_cm-1": 447, "symmetry": "A1g", "kinetic_energy_and_motion": "Si 93%; stretches Si–Si"}, {"frequency_cm-1": 472, "symmetry": "B2g", "kinetic_energy_and_motion": "Si 99%; stretches Si–Si"}], "optical_modes_by_where_symmetry_allows_them": {"Raman": "2A1g + 2B1g + 2B2g + 2Eg", "infrared": "2A2u + 5Eu", "neither Raman nor infrared": "A1u + 2A2g + 2B1u"}}, "structure": {"cell": {"a": 6.732, "c": 3.502}, "sites": [["Nb", "2a", 0, 0, 0], ["Nb", "4h", 0.1718, 0.6718, 0.5], ["Si", "4g", 0.3729, 0.8729, 0]], "relaxed_in": "r²SCAN", "starting_structure": "a calculated one from the Materials Project"}, "ground_state": {"method": "r²SCAN", "program": "dft", "energy_above_hull_meV_per_atom": 16, "magnetic_order": "none"}, "notes_on_the_results": {"notes": ["In r²SCAN the crystal has no gap, so any laser would be in resonance.", "A separate calculation of its harmonic spectrum, by frozen waves, found no imaginary mode at its own wavevectors."]}, "run_times": {"this_property": ["r²SCAN DFPT Γ-point phonons with their ground state (10 atoms, 576 k-points): 4.6 min on 16 vCPUs (AMD EPYC)."]}}